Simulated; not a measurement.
{"material": "amorphous SiO₂/largely crystalline HfO₂ with an oxide layer of 50% La and 50% Sm", "family": "dipole layers between amorphous silica and largely crystalline hafnia", "design": {"dopant": "La", "codopant": "Sm", "share": 50}, "added_cations_1e14_per_cm2": {"La": 3.63, "Sm": 3.63}, "method": "Learned potentials made this structure. NEP89 quenched the two films, and PET-MAD relaxed them, and then, with every mass set to 25 u, melted the middle of the stack at 5000 K, held it at 3200 K for 4.5 ps, cooled it to 1400 K in 9 ps and then to 100 K, and relaxed it. r²SCAN in our DFT code at 500 eV (PAW, Γ point, dipole correction) then relaxed it for up to 12 steps, towards 0.12 eV/Å. Atoms tagged 0 stayed where the potentials put them, and those tagged 2 moved as one body. The undoped stacks' and crystalline oxides' values were calculated beforehand in our DFT code, with the same PAW files. A threshold shift is the vacuum step of a blank, which is the same stack with a layer of HfO₂, less this stack's. The learned potential is poor for open 4f shells, so it melted Y in place of Sm, and only the DFT relaxation tells the two apart. There Sm is trivalent, with its 4f electrons held in the core, so their levels are left out of the gap.", "check_against_measurements": "This method missed its check: for six elements, differences between mean shifts were 0.32 V off, where 0.25 was allowed and predicting no change gives 0.44. That supports a large change's direction, and not its size. The other quantities are unchecked. No measured shift was compared for Sm.", "limits": "There is no silicon channel, gate metal or fixed charge, and the layer was put at the interface by hand. The potentials have no explicit long-range electrostatics. PET-MAD's energies favour large dipoles more than r²SCAN's do, so it probably exaggerates differences between layers. The slab's free faces can set its gap. The melt's height is fixed by an assumed volume for each oxide, which the added thickness mostly repeats.", "note": "This is one small glass. Its step scatters from glass to glass by 0.6 to 1.2 V, depending on the layer, so only the mean of many is a prediction. A state's shares are as our DFT code divides it among the atoms, and another division would give other shares.", "caution": "Some of these results are doubtful; see the notes after them.", "zero_of_the_shifts": "The blank only adds HfO₂ to HfO₂, which should shift nothing, yet its vacuum step lies 0.26 ± 0.05 V from that of the stack with no layer, for an unknown cause. So the zero of these shifts is unsure by about that much, and those from the blank were mostly more negative than the measured ones.", "threshold_shift_of_all_cells_V": {"mean": -0.546, "standard_error": 0.072, "cells": 128, "mean_from_the_stack_with_no_layer": -0.282}, "r2SCAN": {"vacuum_step_hafnia_less_silica_eV": -0.483, "slab_gap_eV": 4.397, "highest_filled_state_shares": {"Si": 0.01, "O": 0.94, "Hf": 0.0, "Sm": 0.0, "La": 0.05}, "lowest_empty_state_shares": {"Si": 0.0, "O": 0.39, "Hf": 0.61, "Sm": 0.0, "La": 0.0}, "threshold_shift_V": -1.025, "largest_force_left_eV_per_angstrom": 0.174, "dopants": {"La": {"effective_coordination_number": 5.02, "oxygen_bond_angstrom": 2.414, "share_of_its_oxygens_on_Si": 0.56, "share_of_its_oxygens_on_Hf": 0.56}, "Sm": {"effective_coordination_number": 5.52, "oxygen_bond_angstrom": 2.345, "share_of_its_oxygens_on_Si": 0.57, "share_of_its_oxygens_on_Hf": 0.52}}, "Si_O_Si_bridges": 39, "oxygens_on_one_Si": 18, "O_O_bonds": 0}, "structure_from_the_learned_potentials": {"cell_angstrom": [10.5, 10.5, 30.0], "elements": "Si O O O O O O Si O Si O O Si O Si Si O O O O O O O Si O Si Si Si O Si O O Si O Si O O O Si Si O O O O O O Si Si O O O O O O Si Si O O O O O Si Si O O O O Si O Si O Si O Hf Hf O Hf Hf Hf O O Hf Hf O O Hf Hf O Hf O O O O O O O Hf O Hf Hf O O O Hf O O O O O O Hf O O Hf O O O Hf O O O Hf O O O Hf O Hf O O O O O O O Hf Hf O Hf Hf O O O O Sm La O Sm Sm O O O O Sm O O O O La La O La O O", "tags": "00010101010100010110011010101001110000010110100111100011001011001011111012222121222122121121212221111221221122111111122222211221112121211221211111111111111111111111", "positions_angstrom": [[4.192, 7.309, 6.54], [10.113, 2.678, 7.216], [5.676, 0.878, 5.418], [4.919, 4.111, 12.202], [7.445, 2.252, 6.923], [1.39, 9.706, 10.355], [2.158, 2.069, 6.694], [5.454, 10.066, 11.181], [2.629, 6.923, 6.312], [9.82, 5.166, 16.581], [1.363, 6.406, 8.64], [2.701, 4.868, 10.708], [7.486, 5.762, 8.874], [6.693, 7.176, 8.761], [5.198, 10.013, 6.237], [8.233, 0.312, 10.024], [8.448, 8.192, 6.673], [8.03, 5.661, 10.413], [9.981, 7.816, 10.651], [10.499, 6.681, 6.272], [5.989, 3.708, 5.55], [2.391, 6.046, 15.352], [9.349, 10.416, 11.146], [3.377, 1.341, 7.49], [8.259, 4.901, 17.0], [1.363, 6.176, 7.012], [5.544, 9.339, 14.209], [5.959, 2.256, 6.3], [5.848, 10.185, 12.794], [1.162, 3.162, 7.376], [6.44, 9.789, 7.258], [3.6, 3.977, 16.911], [1.48, 4.94, 9.639], [6.38, 10.164, 15.342], [8.837, 1.728, 7.52], [5.156, 6.067, 6.18], [8.263, 9.516, 9.076], [6.666, 4.734, 7.92], [5.213, 7.354, 9.378], [10.275, 9.745, 14.154], [4.788, 8.552, 5.633], [3.935, 0.171, 11.144], [4.878, 6.096, 10.341], [4.737, 2.256, 7.4], [6.702, 0.456, 10.582], [1.644, 3.34, 8.931], [6.424, 5.077, 6.326], [4.167, 2.66, 16.113], [0.634, 9.633, 15.509], [6.113, 5.292, 14.345], [3.479, 6.212, 12.778], [8.926, 6.031, 8.19], [8.643, 1.626, 9.128], [3.774, 10.405, 6.906], [5.789, 3.871, 13.64], [9.464, 6.279, 10.996], [4.245, 7.67, 8.137], [7.83, 5.786, 5.825], [5.341, 8.642, 10.413], [1.404, 4.589, 6.689], [0.504, 9.178, 12.775], [0.053, 9.262, 11.204], [8.938, 6.659, 6.68], [8.978, 0.225, 6.908], [6.988, 2.823, 13.508], [2.813, 1.052, 8.987], [0.168, 5.195, 10.594], [2.433, 0.495, 10.439], [1.808, 1.552, 11.435], [4.042, 5.352, 11.547], [6.19, 7.878, 13.959], [8.029, 9.513, 7.466], [4.006, 9.056, 14.486], [9.518, 1.476, 24.156], [4.27, 9.31, 23.055], [0.771, 7.871, 24.579], [6.019, 1.475, 24.156], [9.468, 5.399, 20.406], [9.518, 6.726, 24.155], [2.602, 9.338, 18.797], [2.52, 8.193, 22.762], [7.768, 9.313, 23.058], [2.519, 6.723, 24.152], [4.238, 4.293, 20.816], [0.766, 5.43, 24.521], [0.769, 4.059, 23.053], [9.547, 0.175, 20.274], [7.764, 5.432, 24.528], [2.43, 0.098, 20.377], [0.809, 4.274, 21.022], [7.77, 2.625, 24.582], [5.931, 4.687, 18.706], [6.019, 2.945, 22.767], [9.781, 5.625, 15.043], [7.77, 7.874, 24.582], [4.268, 7.871, 24.581], [7.768, 4.062, 23.056], [10.457, 1.339, 18.471], [7.032, 6.454, 17.827], [6.249, 0.172, 20.366], [7.855, 9.557, 20.982], [2.519, 2.943, 22.761], [4.267, 2.622, 24.58], [7.666, 9.729, 17.151], [7.764, 0.183, 24.531], [9.507, 0.224, 22.571], [5.063, 7.183, 17.158], [6.171, 9.824, 18.479], [0.771, 2.621, 24.58], [2.514, 0.219, 22.57], [2.368, 5.73, 20.46], [0.639, 6.713, 20.326], [5.516, 1.968, 19.852], [4.279, 3.168, 18.945], [0.743, 9.412, 20.729], [2.617, 6.786, 18.444], [9.239, 9.504, 18.501], [0.77, 9.309, 23.054], [9.518, 8.197, 22.767], [6.014, 0.222, 22.57], [0.766, 0.18, 24.523], [4.269, 4.06, 23.054], [2.516, 5.468, 22.569], [2.322, 4.285, 19.009], [7.63, 4.612, 20.95], [6.019, 6.723, 24.155], [6.013, 5.472, 22.569], [4.293, 8.065, 18.842], [0.715, 1.423, 20.891], [7.979, 1.36, 19.946], [4.269, 0.18, 24.526], [10.021, 0.884, 14.043], [6.02, 8.196, 22.767], [2.968, 1.606, 15.887], [9.507, 5.472, 22.57], [5.829, 5.624, 20.541], [0.853, 2.811, 19.514], [9.519, 2.947, 22.767], [2.519, 1.474, 24.153], [2.067, 5.332, 17.13], [4.269, 5.429, 24.525], [8.331, 1.046, 16.45], [4.338, 9.749, 20.764], [2.774, 1.784, 19.27], [0.56, 8.13, 18.67], [0.564, 1.363, 16.24], [7.786, 7.786, 16.532], [7.813, 0.951, 14.208], [4.373, 6.836, 14.801], [4.036, 6.886, 20.543], [5.31, 2.299, 17.208], [1.549, 3.247, 13.887], [8.778, 9.112, 14.208], [8.103, 6.937, 14.301], [0.444, 3.941, 16.745], [4.645, 3.039, 14.576], [9.61, 3.839, 19.179], [9.342, 6.238, 12.586], [7.633, 2.799, 18.244], [1.111, 5.292, 13.456], [8.586, 6.587, 19.126], [2.833, 1.58, 13.406], [0.192, 6.306, 17.391], [6.179, 7.3, 19.493]]}, "structure_after_r2SCAN": {"cell_angstrom": [10.5, 10.5, 30.0], "elements": "Si O O O O O O Si O Si O O Si O Si Si O O O O O O O Si O Si Si Si O Si O O Si O Si O O O Si Si O O O O O O Si Si O O O O O O Si Si O O O O O Si Si O O O O Si O Si O Si O Hf Hf O Hf Hf Hf O O Hf Hf O O Hf Hf O Hf O O O O O O O Hf O Hf Hf O O O Hf O O O O O O Hf O O Hf O O O Hf O O O Hf O O O Hf O Hf O O O O O O O Hf Hf O Hf Hf O O O O Sm La O Sm Sm O O O O Sm O O O O La La O La O O", "tags": "00010101010100010110011010101001110000010110100111100011001011001011111012222121222122121121212221111221221122111111122222211221112121211221211111111111111111111111", "positions_angstrom": [[4.192, 7.309, 6.54], [10.113, 2.678, 7.216], [5.676, 0.878, 5.418], [4.821, 4.142, 12.176], [7.445, 2.252, 6.923], [1.341, 9.737, 10.388], [2.158, 2.069, 6.694], [5.418, 10.094, 11.093], [2.629, 6.923, 6.312], [9.381, 4.823, 16.457], [1.363, 6.406, 8.64], [2.731, 4.822, 10.564], [7.486, 5.762, 8.874], [6.693, 7.176, 8.761], [5.198, 10.013, 6.237], [8.21, 0.316, 10.016], [8.448, 8.192, 6.673], [8.024, 5.639, 10.404], [9.95, 7.797, 10.671], [10.499, 6.681, 6.272], [5.989, 3.708, 5.55], [1.968, 5.744, 15.203], [9.297, 10.401, 11.158], [3.377, 1.341, 7.49], [7.794, 4.727, 16.842], [1.363, 6.176, 7.012], [5.325, 9.204, 13.974], [5.959, 2.256, 6.3], [5.836, 10.13, 12.686], [1.162, 3.162, 7.376], [6.44, 9.789, 7.258], [3.046, 3.661, 16.755], [1.468, 4.935, 9.604], [6.076, 9.931, 15.213], [8.837, 1.728, 7.52], [5.156, 6.067, 6.18], [8.263, 9.516, 9.076], [6.666, 4.734, 7.92], [5.213, 7.354, 9.378], [10.026, 9.486, 14.182], [4.788, 8.552, 5.633], [3.888, 0.144, 11.117], [4.861, 6.148, 10.386], [4.737, 2.256, 7.4], [6.664, 0.504, 10.517], [1.644, 3.34, 8.931], [6.424, 5.077, 6.326], [3.786, 2.423, 15.969], [0.385, 9.335, 15.536], [5.65, 5.157, 14.508], [3.204, 6.137, 12.684], [8.926, 6.031, 8.19], [8.643, 1.626, 9.128], [3.774, 10.405, 6.906], [5.441, 3.774, 13.679], [9.465, 6.245, 11.0], [4.245, 7.67, 8.137], [7.83, 5.786, 5.825], [5.343, 8.686, 10.328], [1.404, 4.589, 6.689], [0.44, 9.185, 12.801], [0.004, 9.248, 11.217], [8.938, 6.659, 6.68], [8.978, 0.225, 6.908], [6.746, 2.858, 13.567], [2.813, 1.052, 8.987], [0.149, 5.153, 10.551], [2.403, 0.526, 10.436], [1.798, 1.574, 11.454], [3.944, 5.353, 11.512], [5.839, 7.707, 13.707], [8.029, 9.513, 7.466], [3.733, 9.145, 14.127], [9.002, 1.344, 24.007], [3.755, 9.177, 22.906], [0.256, 7.738, 24.431], [5.504, 1.342, 24.008], [8.978, 5.27, 20.262], [9.002, 6.593, 24.006], [2.129, 9.216, 18.64], [2.005, 8.061, 22.614], [7.252, 9.18, 22.91], [2.004, 6.59, 24.003], [3.735, 4.147, 20.669], [0.25, 5.298, 24.373], [0.254, 3.927, 22.905], [9.041, 0.038, 20.151], [7.248, 5.3, 24.38], [1.916, -0.039, 20.228], [0.317, 4.15, 20.876], [7.255, 2.492, 24.434], [5.421, 4.554, 18.545], [5.504, 2.813, 22.618], [9.402, 5.039, 14.869], [7.255, 7.742, 24.434], [3.753, 7.739, 24.432], [7.252, 3.93, 22.908], [9.954, 1.152, 18.401], [6.57, 6.286, 17.686], [5.735, 0.031, 20.254], [7.339, 9.406, 20.84], [2.004, 2.81, 22.613], [3.752, 2.489, 24.432], [7.14, 9.571, 17.074], [7.249, 0.051, 24.382], [8.992, 0.091, 22.423], [4.628, 7.118, 17.027], [5.61, 9.656, 18.372], [0.256, 2.489, 24.431], [1.999, 0.086, 22.421], [1.884, 5.605, 20.317], [0.162, 6.56, 20.111], [4.992, 1.812, 19.72], [3.79, 3.016, 18.803], [0.236, 9.285, 20.573], [2.188, 6.625, 18.235], [8.682, 9.367, 18.393], [0.254, 9.177, 22.906], [9.002, 8.065, 22.618], [5.499, 0.09, 22.422], [0.25, 0.048, 24.375], [3.754, 3.928, 22.905], [2.0, 5.336, 22.421], [1.855, 4.145, 18.886], [7.126, 4.491, 20.791], [5.504, 6.59, 24.007], [5.498, 5.339, 22.42], [3.835, 7.956, 18.72], [0.221, 1.308, 20.779], [7.453, 1.214, 19.858], [3.754, 0.048, 24.378], [9.77, 0.619, 14.112], [5.505, 8.063, 22.619], [2.749, 1.206, 15.829], [8.991, 5.34, 22.421], [5.324, 5.475, 20.393], [0.357, 2.683, 19.394], [9.003, 2.815, 22.618], [2.004, 1.341, 24.005], [1.611, 5.126, 17.016], [3.753, 5.297, 24.376], [7.862, 0.895, 16.426], [3.819, 9.602, 20.636], [2.254, 1.637, 19.096], [0.053, 8.005, 18.39], [0.284, 1.212, 16.24], [7.346, 7.643, 16.421], [7.528, 0.89, 14.154], [3.93, 6.795, 14.755], [3.547, 6.758, 20.396], [4.937, 2.186, 17.081], [1.185, 2.707, 14.138], [8.588, 8.794, 14.069], [7.787, 6.65, 14.226], [-0.005, 3.63, 16.801], [4.276, 2.806, 14.439], [9.107, 3.7, 19.069], [9.338, 6.115, 12.574], [7.15, 2.641, 18.129], [0.835, 4.703, 13.415], [8.136, 6.436, 18.94], [2.358, 0.833, 13.52], [-0.27, 6.058, 17.132], [5.72, 7.13, 19.352]]}, "notes_on_the_results": {"known_limit": "Where our DFT code holds a lanthanide's 4f shell in the core, it uses pslibrary's PAW files with an added f projector. That projector was set by agreement with VASP, so a repeat in VASP isn't wholly independent. "}, "run_times": ["melt and quench of 2 cells with the learned potential PET-MAD, 64 runs (164 atoms): 2,513 to 6,662 s each on 4 vCPUs (AMD EPYC, Intel Xeon).", "r²SCAN relaxation in our DFT code, 128 runs (164 atoms): 166 to 1,082 s each on 16 vCPUs (AMD EPYC, Intel Xeon).", "HSE06 single point in our DFT code, 4 runs (164 atoms): 564 to 1,004 s each on 16 vCPUs (AMD EPYC, Intel Xeon)."]}